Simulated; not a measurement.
{"formula": "Ti3O", "space_group": "P312", "property": "pair of antisites", "of": {"defect": "O and Ti on each other's sites", "ends_as": "another defect, in which an exchanged atom lies far from the site that it was given", "charge": 0}, "method": {"name": "r²SCAN supercell, relaxed in a fixed cell", "program": "dft", "known_error": "It wasn't checked against measurement; in seven tests a larger cell changed it by up to 0.34 eV, and may change it by more where the two atoms aren't neighbours or leave their sites."}, "notes": ["Two nearby atoms of unlike elements, from among O and Ti, were exchanged in a supercell of 96 atoms that repeats every 10.3 Å, and all atoms were relaxed in the fixed cell.", "An element's sites are numbered in the order in which the structure lists them.", "The remaining notes are on the crystal's structure and ground state.", "A real form can lie above another if it is made at high pressure or temperature. DFT can also misrank two forms, as r²SCAN puts rutile above anatase, and hcp Co above bcc."], "caution": "The crystal's structure or ground state is in some doubt; see the notes after the results.", "structure": {"cell": {"a": 5.131, "c": 14.221}, "sites": [["Ti", "6l", 0.0066, 0.3339, 0.9117], ["Ti", "6l", 0.3334, 0.0052, 0.5787], ["Ti", "6l", 0.3338, 0.0062, 0.2447], ["O", "1a", 0, 0, 0], ["O", "1c", "1/3", "2/3", 0], ["O", "2g", 0, 0, 0.3332], ["O", "2i", "2/3", "1/3", 0.3331]], "relaxed_in": "r²SCAN", "starting_structure": "a calculated one from the Materials Project"}, "values": {"energy_to_exchange_two_nearby_atoms_eV": 5.71}, "ground_state": {"method": "r²SCAN", "program": "dft", "energy_above_hull_meV_per_atom": 10, "magnetic_order": "none"}, "notes_on_the_results": {"notes": ["The cheapest pair that stays exchanged is O4–Ti3 (3.66 Å), whose exchange takes 5.71 eV.", "The exchanged Ti ends 1.3 Å and the exchanged O ends 2.0 Å from the site that it was given, so the energy is that of what the swap turns into, and not of a plain pair of antisites. The distances that shorten by 0.4 Å or more, to under 3.6 Å, are 2 O–Ti from 2.81 to 1.99 Å, 3 Ti–Ti from 3.89 to 2.86 Å, 2 O–Ti from 2.93 to 2.04 Å, 1 O–Ti from 4.09 to 2.06 Å, 1 O–Ti from 5.13 to 3.31 Å and 2 O–Ti from 5.00 to 3.54 Å. Besides, 1 O and 1 Ti move by 1.3 to 2.0 Å.", "A learned potential (PET-OMat) gave DFT its first guesses, and looked for other minima only for other pairs. Also relaxed: O2–Ti1 (3.66 Å), 0.10 eV higher; O3–Ti2 (3.88 Å), 0.25 eV higher; O1–Ti3 (3.87 Å), 0.31 eV higher; O4–Ti1 (3.89 Å), 0.34 eV higher; O2–Ti3 (3.89 Å), 0.49 eV higher. Part of that comparison is only on the relaxation's coarser k-points. O3–Ti2 (2.11 Å), O3–Ti3 (2.11 Å), O1–Ti1 (2.11 Å), O4–Ti2 (2.11 Å), O4–Ti3 (2.11 Å), O2–Ti1 (2.11 Å), O3–Ti3 (3.66 Å) and O1–Ti1 (3.66 Å) don't count, since on relaxing one of the two atoms goes back to its own site, or to another site of its element, or a like atom takes the site that it left. Further pairs were relaxed only with that potential, which puts O3–Ti1 (3.87 Å), O4–Ti2 (3.88 Å), O2–Ti2 (6.24 Å) and 3 more higher, though it can misrank them, but can't rule out O3–Ti2 (3.66 Å) and O4–Ti2 (3.66 Å). The relaxation kept any symmetry that the pair has, which may be all that stops its atoms from going back.", "The remaining notes are on the crystal's structure and ground state.", "The crystal lies 10 meV per atom above another structure of this formula, one from our own calculations in space group Cmmm."]}, "run_times": {"this_property": ["The learned potential PET-OMat, relaxations of a supercell with an antisite pair, 2 runs (96 atoms): 94 s (8 defect positions) and 2.3 min (14 defect positions) on 16 vCPUs.", "r²SCAN relaxation in a fixed cell, 19 runs (96 atoms, 18 k-points): from 3.0 min (5 steps) to 18 min (spin-polarised, 7 steps) on 16 vCPUs (AMD EPYC), summing to 2.2 h.", "r²SCAN single point, 33 runs: from 73 s (24 atoms, 576 k-points) to 14 min (96 atoms, 144 k-points) on 16 vCPUs, summing to 3.6 h.", "r²SCAN single point (24 atoms, 72 k-points): 27 s on 4 vCPUs (AMD EPYC).", "Together these used 94 vCPU-hours.", "Its runs, timed or not, include those on the perfect crystal."]}}